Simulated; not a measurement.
{"series": "dissociative adsorption, as the site's atoms change (reaction: SbH₃(g) → SbH₂* + H*; crystal: Si; face: (001)-2×1; cover of the other sites: none; site: the two atoms of one dimer)", "what_changes": "the site's atoms", "about": "These values are gathered from the members' own records, and the series may have further members that aren't given here. A pair of members is compared in the methods that have both. The methods disagree on it if two put it in opposite orders, each by more than any stated margin, and it's otherwise too close to tell if one is within that margin. Signs are counted likewise. A percentage is null where the mean size is within the margin. Agreement between methods doesn't show that they're right.", "quantities": [{"quantity": "the barrier from the lowest earlier minimum on the surface to the saddle, in eV", "methods_and_checks": ["Plane-wave PAW DFT on slabs in the DFT code, with no zero-point terms. A learned potential proposed the structures, r²SCAN+rVV10 converged them, and any other method is a single point on those. This sort of step missed our check against measurements. Against 3 measured activation energies of hydrides' and HCl's sticking on Si(001) and Ge(001), with zero-point terms added and the lowest of our mechanisms for each, r²SCAN+rVV10 was off by 0.33 eV on average (98% of their mean size), and too low in each. On the same structures the error was 0.26 eV (77%) in HSE06-D3(BJ), 0.21 eV (62%) in rev-vdW-DF2, 0.19 eV (57%) in RPBE. An apparent activation energy of sticking is only a rough measure of the saddle's energy from the gas. RPBE has no dispersion term, so can put a state that dispersion binds, as it does a large adsorbed molecule, far too high. The methods' agreement is therefore also counted without it."], "members": [{"member": "at the two atoms of one dimer (bare Ge and bare Ge)", "note": "Its own record lists a doubt.", "r²SCAN+rVV10": 0.66, "HSE06-D3(BJ)": 0.74, "rev-vdW-DF2": 0.67, "RPBE": 0.66}, {"member": "at the two atoms of one dimer (bare Si and bare Ge)", "note": "Its own record lists a doubt. Its reaction energy is for the product in which SbH₂ goes to the Ge atom and H to the Si atom, and its other values are for a path on which SbH₂ goes to the Si atom and H to the Ge atom.", "r²SCAN+rVV10": 0.62, "HSE06-D3(BJ)": 0.7, "rev-vdW-DF2": 0.61, "RPBE": 0.6}, {"member": "at the two atoms of one dimer (bare Si and bare Si)", "note": "Its own record lists a doubt.", "r²SCAN+rVV10": 0.51, "HSE06-D3(BJ)": 0.59, "rev-vdW-DF2": 0.49, "RPBE": 0.46}], "agreement": {"margin": 0.03, "all methods but RPBE": {"on_each_member's_sign": {"agree": 3, "disagree": 0}, "on_each_pair's_order": {"agree": 3, "disagree": 0}}, "all methods": {"on_each_member's_sign": {"agree": 3, "disagree": 0}, "on_each_pair's_order": {"agree": 3, "disagree": 0}}, "HSE06-D3(BJ) against r²SCAN+rVV10": {"on_each_member's_sign": {"agree": 3, "disagree": 0}, "on_each_pair's_order": {"agree": 3, "disagree": 0}, "mean_difference": 0.08, "mean_absolute_difference_as_percent_of_the_mean_size": 13.4, "mean_absolute_difference_in_changes_between_members_as_percent_of_their_mean_size": 0.0}, "rev-vdW-DF2 against r²SCAN+rVV10": {"on_each_member's_sign": {"agree": 3, "disagree": 0}, "on_each_pair's_order": {"agree": 3, "disagree": 0}, "mean_difference": -0.00667, "mean_absolute_difference_as_percent_of_the_mean_size": 2.2, "mean_absolute_difference_in_changes_between_members_as_percent_of_their_mean_size": 20.0}, "RPBE against r²SCAN+rVV10": {"on_each_member's_sign": {"agree": 3, "disagree": 0}, "on_each_pair's_order": {"agree": 3, "disagree": 0}, "mean_difference": -0.0233, "mean_absolute_difference_as_percent_of_the_mean_size": 3.9, "mean_absolute_difference_in_changes_between_members_as_percent_of_their_mean_size": 33.3}}}, {"quantity": "the largest rise on the whole way from the reactants to the products, any desorption included, in eV", "methods_and_checks": ["Plane-wave PAW DFT on slabs in the DFT code, with no zero-point terms. A learned potential proposed the structures, r²SCAN+rVV10 converged them, and any other method is a single point on those. This sort of step missed our check against measurements. Against 3 measured activation energies of hydrides' and HCl's sticking on Si(001) and Ge(001), with zero-point terms added and the lowest of our mechanisms for each, r²SCAN+rVV10 was off by 0.33 eV on average (98% of their mean size), and too low in each. On the same structures the error was 0.26 eV (77%) in HSE06-D3(BJ), 0.21 eV (62%) in rev-vdW-DF2, 0.19 eV (57%) in RPBE. An apparent activation energy of sticking is only a rough measure of the saddle's energy from the gas. RPBE has no dispersion term, so can put a state that dispersion binds, as it does a large adsorbed molecule, far too high. The methods' agreement is therefore also counted without it."], "members": [{"member": "at the two atoms of one dimer (bare Ge and bare Ge)", "note": "Its own record lists a doubt.", "r²SCAN+rVV10": 0.66, "HSE06-D3(BJ)": 0.74, "rev-vdW-DF2": 0.67, "RPBE": 0.66}, {"member": "at the two atoms of one dimer (bare Si and bare Ge)", "note": "Its own record lists a doubt. Its reaction energy is for the product in which SbH₂ goes to the Ge atom and H to the Si atom, and its other values are for a path on which SbH₂ goes to the Si atom and H to the Ge atom.", "r²SCAN+rVV10": 0.62, "HSE06-D3(BJ)": 0.7, "rev-vdW-DF2": 0.61, "RPBE": 0.6}, {"member": "at the two atoms of one dimer (bare Si and bare Si)", "note": "Its own record lists a doubt.", "r²SCAN+rVV10": 0.51, "HSE06-D3(BJ)": 0.59, "rev-vdW-DF2": 0.49, "RPBE": 0.46}], "agreement": {"margin": 0.03, "all methods but RPBE": {"on_each_member's_sign": {"agree": 3, "disagree": 0}, "on_each_pair's_order": {"agree": 3, "disagree": 0}}, "all methods": {"on_each_member's_sign": {"agree": 3, "disagree": 0}, "on_each_pair's_order": {"agree": 3, "disagree": 0}}, "HSE06-D3(BJ) against r²SCAN+rVV10": {"on_each_member's_sign": {"agree": 3, "disagree": 0}, "on_each_pair's_order": {"agree": 3, "disagree": 0}, "mean_difference": 0.08, "mean_absolute_difference_as_percent_of_the_mean_size": 13.4, "mean_absolute_difference_in_changes_between_members_as_percent_of_their_mean_size": 0.0}, "rev-vdW-DF2 against r²SCAN+rVV10": {"on_each_member's_sign": {"agree": 3, "disagree": 0}, "on_each_pair's_order": {"agree": 3, "disagree": 0}, "mean_difference": -0.00667, "mean_absolute_difference_as_percent_of_the_mean_size": 2.2, "mean_absolute_difference_in_changes_between_members_as_percent_of_their_mean_size": 20.0}, "RPBE against r²SCAN+rVV10": {"on_each_member's_sign": {"agree": 3, "disagree": 0}, "on_each_pair's_order": {"agree": 3, "disagree": 0}, "mean_difference": -0.0233, "mean_absolute_difference_as_percent_of_the_mean_size": 3.9, "mean_absolute_difference_in_changes_between_members_as_percent_of_their_mean_size": 33.3}}}, {"quantity": "the saddle's energy from the gas, in eV", "methods_and_checks": ["Plane-wave PAW DFT on slabs in the DFT code, with no zero-point terms. A learned potential proposed the structures, r²SCAN+rVV10 converged them, and any other method is a single point on those. This sort of step missed our check against measurements. Against 3 measured activation energies of hydrides' and HCl's sticking on Si(001) and Ge(001), with zero-point terms added and the lowest of our mechanisms for each, r²SCAN+rVV10 was off by 0.33 eV on average (98% of their mean size), and too low in each. On the same structures the error was 0.26 eV (77%) in HSE06-D3(BJ), 0.21 eV (62%) in rev-vdW-DF2, 0.19 eV (57%) in RPBE. An apparent activation energy of sticking is only a rough measure of the saddle's energy from the gas. RPBE has no dispersion term, so can put a state that dispersion binds, as it does a large adsorbed molecule, far too high. The methods' agreement is therefore also counted without it."], "members": [{"member": "at the two atoms of one dimer (bare Ge and bare Ge)", "note": "Its own record lists a doubt.", "r²SCAN+rVV10": -0.27, "HSE06-D3(BJ)": -0.4, "rev-vdW-DF2": -0.1, "RPBE": 0.35}, {"member": "at the two atoms of one dimer (bare Si and bare Ge)", "note": "Its own record lists a doubt. Its reaction energy is for the product in which SbH₂ goes to the Ge atom and H to the Si atom, and its other values are for a path on which SbH₂ goes to the Si atom and H to the Ge atom.", "r²SCAN+rVV10": -0.41, "HSE06-D3(BJ)": -0.54, "rev-vdW-DF2": -0.24, "RPBE": 0.19}, {"member": "at the two atoms of one dimer (bare Si and bare Si)", "note": "Its own record lists a doubt.", "r²SCAN+rVV10": -0.45, "HSE06-D3(BJ)": -0.62, "rev-vdW-DF2": -0.32, "RPBE": 0.1}], "agreement": {"margin": 0.03, "all methods but RPBE": {"on_each_member's_sign": {"agree": 3, "disagree": 0}, "on_each_pair's_order": {"agree": 3, "disagree": 0}}, "all methods": {"on_each_member's_sign": {"agree": 0, "disagree": 3}, "on_each_pair's_order": {"agree": 3, "disagree": 0}}, "HSE06-D3(BJ) against r²SCAN+rVV10": {"on_each_member's_sign": {"agree": 3, "disagree": 0}, "on_each_pair's_order": {"agree": 3, "disagree": 0}, "mean_difference": -0.143, "mean_absolute_difference_as_percent_of_the_mean_size": 38.1, "mean_absolute_difference_in_changes_between_members_as_percent_of_their_mean_size": 22.2}, "rev-vdW-DF2 against r²SCAN+rVV10": {"on_each_member's_sign": {"agree": 3, "disagree": 0}, "on_each_pair's_order": {"agree": 3, "disagree": 0}, "mean_difference": 0.157, "mean_absolute_difference_as_percent_of_the_mean_size": 41.6, "mean_absolute_difference_in_changes_between_members_as_percent_of_their_mean_size": 22.2}, "RPBE against r²SCAN+rVV10": {"on_each_member's_sign": {"agree": 0, "disagree": 3}, "on_each_pair's_order": {"agree": 3, "disagree": 0}, "mean_difference": 0.59, "mean_absolute_difference_as_percent_of_the_mean_size": 156.6, "mean_absolute_difference_in_changes_between_members_as_percent_of_their_mean_size": 38.9}}}, {"quantity": "the adsorption energy, in eV", "methods_and_checks": ["Plane-wave PAW DFT on slabs in the DFT code, with no zero-point terms. A learned potential proposed the structures, r²SCAN+rVV10 converged them, and any other method is a single point on those. This sort of step missed our check against measurements. Against 3 measured activation energies of hydrides' and HCl's sticking on Si(001) and Ge(001), with zero-point terms added and the lowest of our mechanisms for each, r²SCAN+rVV10 was off by 0.33 eV on average (98% of their mean size), and too low in each. On the same structures the error was 0.26 eV (77%) in HSE06-D3(BJ), 0.21 eV (62%) in rev-vdW-DF2, 0.19 eV (57%) in RPBE. An apparent activation energy of sticking is only a rough measure of the saddle's energy from the gas. RPBE has no dispersion term, so can put a state that dispersion binds, as it does a large adsorbed molecule, far too high. The methods' agreement is therefore also counted without it."], "members": [{"member": "at the two atoms of one dimer (bare Ge and bare Ge)", "note": "Its own record lists a doubt.", "r²SCAN+rVV10": -0.93, "HSE06-D3(BJ)": -1.14, "rev-vdW-DF2": -0.77, "RPBE": -0.31}, {"member": "at the two atoms of one dimer (bare Si and bare Ge)", "note": "Its own record lists a doubt. Its reaction energy is for the product in which SbH₂ goes to the Ge atom and H to the Si atom, and its other values are for a path on which SbH₂ goes to the Si atom and H to the Ge atom.", "r²SCAN+rVV10": -1.02, "HSE06-D3(BJ)": -1.24, "rev-vdW-DF2": -0.85, "RPBE": -0.41}, {"member": "at the two atoms of one dimer (bare Si and bare Si)", "note": "Its own record lists a doubt.", "r²SCAN+rVV10": -0.96, "HSE06-D3(BJ)": -1.21, "rev-vdW-DF2": -0.81, "RPBE": -0.36}], "agreement": {"margin": 0.03, "all methods but RPBE": {"on_each_member's_sign": {"agree": 3, "disagree": 0}, "on_each_pair's_order": {"agree": 1, "disagree": 0, "too_close_to_tell": 2}}, "all methods": {"on_each_member's_sign": {"agree": 3, "disagree": 0}, "on_each_pair's_order": {"agree": 1, "disagree": 0, "too_close_to_tell": 2}}, "HSE06-D3(BJ) against r²SCAN+rVV10": {"on_each_member's_sign": {"agree": 3, "disagree": 0}, "on_each_pair's_order": {"agree": 1, "disagree": 0, "too_close_to_tell": 2}, "mean_difference": -0.227, "mean_absolute_difference_as_percent_of_the_mean_size": 23.4, "mean_absolute_difference_in_changes_between_members_as_percent_of_their_mean_size": 44.4}, "rev-vdW-DF2 against r²SCAN+rVV10": {"on_each_member's_sign": {"agree": 3, "disagree": 0}, "on_each_pair's_order": {"agree": 2, "disagree": 0, "too_close_to_tell": 1}, "mean_difference": 0.16, "mean_absolute_difference_as_percent_of_the_mean_size": 16.5, "mean_absolute_difference_in_changes_between_members_as_percent_of_their_mean_size": 22.2}, "RPBE against r²SCAN+rVV10": {"on_each_member's_sign": {"agree": 3, "disagree": 0}, "on_each_pair's_order": {"agree": 2, "disagree": 0, "too_close_to_tell": 1}, "mean_difference": 0.61, "mean_absolute_difference_as_percent_of_the_mean_size": 62.9, "mean_absolute_difference_in_changes_between_members_as_percent_of_their_mean_size": 22.2}}}, {"quantity": "the reaction energy, in eV", "methods_and_checks": ["Plane-wave PAW DFT on slabs in the DFT code, with no zero-point terms. A learned potential proposed the structures, r²SCAN+rVV10 converged them, and any other method is a single point on those. This sort of step missed our check against measurements. Against 3 measured activation energies of hydrides' and HCl's sticking on Si(001) and Ge(001), with zero-point terms added and the lowest of our mechanisms for each, r²SCAN+rVV10 was off by 0.33 eV on average (98% of their mean size), and too low in each. On the same structures the error was 0.26 eV (77%) in HSE06-D3(BJ), 0.21 eV (62%) in rev-vdW-DF2, 0.19 eV (57%) in RPBE. An apparent activation energy of sticking is only a rough measure of the saddle's energy from the gas. RPBE has no dispersion term, so can put a state that dispersion binds, as it does a large adsorbed molecule, far too high. The methods' agreement is therefore also counted without it."], "members": [{"member": "at the two atoms of one dimer (bare Ge and bare Ge)", "note": "Its own record lists a doubt.", "r²SCAN+rVV10": -2.07, "HSE06-D3(BJ)": -2.21, "rev-vdW-DF2": -1.74, "RPBE": -1.27}, {"member": "at the two atoms of one dimer (bare Si and bare Ge)", "note": "Its own record lists a doubt. Its reaction energy is for the product in which SbH₂ goes to the Ge atom and H to the Si atom, and its other values are for a path on which SbH₂ goes to the Si atom and H to the Ge atom.", "r²SCAN+rVV10": -2.38, "HSE06-D3(BJ)": -2.48, "rev-vdW-DF2": -2.09, "RPBE": -1.64}, {"member": "at the two atoms of one dimer (bare Si and bare Si)", "note": "Its own record lists a doubt.", "r²SCAN+rVV10": -2.68, "HSE06-D3(BJ)": -2.8, "rev-vdW-DF2": -2.43, "RPBE": -1.98}], "agreement": {"margin": 0.03, "all methods but RPBE": {"on_each_member's_sign": {"agree": 3, "disagree": 0}, "on_each_pair's_order": {"agree": 3, "disagree": 0}}, "all methods": {"on_each_member's_sign": {"agree": 3, "disagree": 0}, "on_each_pair's_order": {"agree": 3, "disagree": 0}}, "HSE06-D3(BJ) against r²SCAN+rVV10": {"on_each_member's_sign": {"agree": 3, "disagree": 0}, "on_each_pair's_order": {"agree": 3, "disagree": 0}, "mean_difference": -0.12, "mean_absolute_difference_as_percent_of_the_mean_size": 5.0, "mean_absolute_difference_in_changes_between_members_as_percent_of_their_mean_size": 6.6}, "rev-vdW-DF2 against r²SCAN+rVV10": {"on_each_member's_sign": {"agree": 3, "disagree": 0}, "on_each_pair's_order": {"agree": 3, "disagree": 0}, "mean_difference": 0.29, "mean_absolute_difference_as_percent_of_the_mean_size": 12.2, "mean_absolute_difference_in_changes_between_members_as_percent_of_their_mean_size": 13.1}, "RPBE against r²SCAN+rVV10": {"on_each_member's_sign": {"agree": 3, "disagree": 0}, "on_each_pair's_order": {"agree": 3, "disagree": 0}, "mean_difference": 0.747, "mean_absolute_difference_as_percent_of_the_mean_size": 31.4, "mean_absolute_difference_in_changes_between_members_as_percent_of_their_mean_size": 16.4}}}]}